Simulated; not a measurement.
{"material": "Pt₂Si on AlN(0001)", "family": "contacts to nitride semiconductors", "design": {"semiconductor": "AlN", "face": "(0001)", "contact": "Pt2Si"}, "name": "Pt₂Si on AlN(0001)", "semiconductor": "AlN", "semiconductor_face": "(0001)", "contact": "Pt2Si", "contact_structure": "ThH₂ type", "contact_space_group": "I4/mmm", "spin": "none, so any magnetic order is left out", "terminating_element": null, "segregated_element": null, "method": "Periodic cells of alternating semiconductor and contact, each with two interfaces and its own orientation of the contact, which takes the strain. The learned potential PET-MAD chose each cell's endings and arrangement. Our DFT code then relaxed all but the semiconductor's middle in r²SCAN (PAW, 480 eV). A barrier joins r²SCAN's Fermi level to the bulk's HSE06 band edges through the electrostatic potential in that middle, with spin–orbit coupling in the valence edge. It is the named face's, and the interface energy is the mean of that face's and the opposite one's. The interface energy is against the bulk semiconductor and the strained contact, whose strain energy is the learned potential's, at the chemical potentials given, which are in the middle of any range that is left free, and against the pure element for any added atoms. That with no reservoir has each cell at the potentials that favour it least, of those that the two crystals allow. A relaxation has settled once its forces are under 0.12 eV/Å and the next step promises under 0.03 eV, or once they are under 0.35 eV/Å and two steps have gained under 0.03 eV.", "check_against_measurements": {"summary": "This method failed its comparison with measurements on such contacts. Against published electron barriers of 13 contacts on GaN and AlN, it was 1.16 eV off (root mean square), though studies of n-type and p-type layers differ by more than that among themselves. Within one study, the difference between two contacts was 1.00 eV off, which is worse than the 0.42 eV of predicting none. AlGaN₂, BN, most compounds and interface energies are unchecked. That comparison came before the search was made to favour stoichiometric faces, and a rerun of most of its cases was still worse than predicting none. The calculated gaps of GaN and AlN are 3.15 and 5.61 eV, against a measured 3.43 (Liu et al., MRS Proceedings) and 6.02 (Physical Review B 82, 075208, 2010). So these values are this method's, and aren't known to be a real contact's.", "properties": {}}, "notes": ["on this polar face the barrier is rough, as the potential's slope in the semiconductor's middle is followed in a straight line to the face", "every interface is clean and at 0 K; the search lets the outer 3 to 4 Å of each crystal mix, which for a reactive metal can take up most or all of the contact, as that may be only 11 Å thick", "the search is short and can miss the lowest arrangement, and the barriers have no image lowering or band bending", "the k-mesh is shifted to leave out the zone's centre, so states at a band's very edge aren't sampled; a negative barrier means that the Fermi level lies in the band, and its size is rough", "VASP supplied the band edges' small steps from the k-mesh to the true extrema, and the spin–orbit shift", "in choosing the cells, any more or less N than a stoichiometric face has was priced at whichever end of the semiconductor's range of chemical potentials favours it least", "the search could add or remove outer atoms, so the element that meets the contact needn't be the one that usually ends this face"], "caution": "Some of these results are doubtful; see the notes after them.", "electron_barrier_eV": 3.14, "hole_barrier_eV": 2.47, "hse06_band_gap_eV": 5.61, "interface_energy_J_per_m2": 1.98, "interface_energy_with_no_reservoir_J_per_m2": 2.2, "values_are": "means over the cells", "cells_without_a_result": 0, "barrier_standard_error_eV": 0.24, "barrier_standard_error_is": "from these cells' scatter", "chemical_potentials_against_the_elements_eV": {"Al": -1.63, "N": -1.63, "Pt": -0.58, "Si": -1.16}, "cells": [{"contact_face": "(101)", "contact_strains_percent": [4.2, -0.4], "area_angstrom2": 58.5, "formula": "Al63N63Pt36Si20", "electron_barrier_eV": 2.98, "hole_barrier_eV": 2.62, "interface_energy_J_per_m2": 1.86, "rough_electron_barrier_at_the_opposite_face_eV": 2.51, "k_mesh": [4, 4, 1], "largest_force_eV_per_angstrom": 0.021, "relaxation_settled": true, "thickest_mixed_layer_angstrom": 0.0, "contact_atoms": 56, "contact_atoms_over_3.6_angstrom_from_the_semiconductors": 40, "structure_from_the_learned_potential": {"lattice_angstrom": [[-1.553, 8.069, 0.0], [-6.212, -5.38, 0.0], [-0.785, 2.283, 37.843]], "species": ["Si", "Si", "Si", "Si", "Pt", "Pt", "Pt", "Pt", "Pt", "Pt", "Pt", "Pt", "Si", "Si", "Si", "Si", "N", "N", "N", "N", "N", "N", "N", "Al", "Al", "Al", "Al", "Al", "Al", "Al", "N", "N", "N", "N", "N", "N", "N", "Al", "Al", "Al", "Al", "Al", "Al", "Al", "N", "N", "N", "N", "N", "N", "N", "Al", "Al", "Al", "Al", "Al", "Al", "Al", "N", "N", "N", "N", "N", "N", "N", "Al", "Al", "Al", "Al", "Al", "Al", "Al", "N", "N", "N", "N", "N", "N", "N", "Al", "Al", "Al", "Al", "Al", "Al", "Al", "N", "N", "N", "N", "N", "N", "N", "Al", "Al", "Al", "Al", "Al", "Al", "Al", "N", "N", "N", "N", "N", "N", "N", "Al", "Al", "Al", "Al", "Al", "Al", "Al", "N", "N", "N", "N", "N", "N", "N", "Al", "Al", "Al", "Al", "Al", "Al", "Al", "N", "N", "N", "N", "N", "N", "N", "Al", "Al", "Al", "Al", "Al", "Al", "Al", "Pt", "Pt", "Pt", "Pt", "Si", "Si", "Si", "Si", "Pt", "Pt", "Pt", "Pt", "Pt", "Pt", "Pt", "Pt", "Si", "Si", "Si", "Si", "Pt", "Pt", "Pt", "Pt", "Pt", "Pt", "Pt", "Pt", "Si", "Si", "Si", "Si", "Pt", "Pt", "Pt", "Pt", "Pt", "Pt", "Pt", "Pt"], "cartesian_positions_angstrom": [[-4.665, 4.476, -15.229], [-1.548, 7.246, -14.924], [-3.82, 0.4, -14.927], [-0.848, 3.098, -14.924], [-6.217, -0.006, -14.335], [-2.221, -1.341, -14.174], [-3.155, 2.584, -14.17], [-5.498, -3.948, -14.164], [-4.655, 4.482, -12.928], [-3.993, 0.114, -12.491], [-1.011, 3.394, -12.488], [-7.424, 1.86, -12.487], [-4.93, 2.368, -12.022], [-4.798, -2.295, -12.023], [-2.691, 5.304, -12.021], [-6.212, -0.007, -11.818], [-1.539, 2.72, -10.308], [-3.143, -0.008, -10.306], [-7.742, 2.657, -10.308], [-4.694, 2.645, -10.276], [-4.678, -2.642, -10.276], [-3.052, 5.368, -10.274], [-6.21, -0.003, -10.068], [-3.066, 1.771, -9.752], [-6.247, -3.616, -9.753], [-1.557, -0.855, -9.752], [-4.658, 4.48, -9.724], [-1.548, 4.424, -9.569], [-4.612, -0.869, -9.568], [-6.262, 1.814, -9.568], [-3.1, 1.798, -7.827], [-6.21, -3.596, -7.827], [-1.56, -0.896, -7.827], [-4.659, 4.482, -7.835], [-1.56, 4.479, -7.72], [-4.652, -0.904, -7.72], [-6.21, 1.8, -7.72], [-4.664, -2.71, -7.174], [-3.12, 5.392, -7.175], [-4.64, 2.694, -7.174], [-1.55, 2.67, -7.173], [-0.018, 0.005, -7.173], [-3.092, 0.011, -7.173], [-6.212, -0.001, -7.13], [-4.659, -2.701, -5.285], [-6.212, -0.001, -5.256], [-3.101, 0.004, -5.282], [-4.65, 2.694, -5.285], [-0.007, 0.0, -5.282], [-1.551, 2.682, -5.282], [-3.115, 5.384, -5.285], [-6.213, -3.59, -4.672], [-1.558, 4.48, -4.678], [-4.655, -0.901, -4.678], [-6.211, 1.797, -4.678], [-1.555, -0.896, -4.672], [-3.104, 1.792, -4.672], [-4.659, 4.482, -4.672], [-6.212, -3.586, -2.781], [-1.553, 4.483, -2.781], [-4.659, -0.897, -2.781], [-6.212, 1.793, -2.781], [-1.553, -0.897, -2.781], [-3.106, 1.793, -2.781], [-4.659, 4.483, -2.781], [-4.659, -2.69, -2.193], [-6.212, 0.0, -2.193], [-3.106, 0.0, -2.193], [-4.659, 2.69, -2.193], [0.0, 0.0, -2.193], [-1.553, 2.69, -2.193], [-3.106, 5.38, -2.193], [-4.659, -2.69, -0.294], [-6.212, 0.0, -0.294], [-3.106, 0.0, -0.294], [-4.659, 2.69, -0.294], [0.0, 0.0, -0.294], [-1.553, 2.69, -0.294], [-3.106, 5.38, -0.294], [-6.212, -3.586, 0.294], [-1.553, 4.483, 0.294], [-4.659, -0.897, 0.294], [-6.212, 1.793, 0.294], [-1.553, -0.897, 0.294], [-3.106, 1.793, 0.294], [-4.659, 4.483, 0.294], [-6.212, -3.586, 2.193], [-1.553, 4.483, 2.193], [-4.659, -0.897, 2.193], [-6.212, 1.793, 2.193], [-1.553, -0.897, 2.193], [-3.106, 1.793, 2.193], [-4.659, 4.483, 2.193], [-4.659, -2.69, 2.781], [-6.212, 0.0, 2.781], [-3.106, 0.0, 2.781], [-4.659, 2.69, 2.781], [0.0, 0.0, 2.781], [-1.553, 2.69, 2.781], [-3.106, 5.38, 2.781], [-4.658, -2.687, 4.688], [-6.215, 0.0, 4.688], [-3.101, 0.001, 4.686], [-4.659, 2.69, 4.687], [-0.003, -0.004, 4.686], [-1.552, 2.688, 4.688], [-3.109, 5.385, 4.686], [-6.209, -3.593, 5.259], [-1.562, 4.484, 5.259], [-4.655, -0.889, 5.258], [-6.214, 1.796, 5.265], [-1.554, -0.896, 5.281], [-3.107, 1.792, 5.265], [-4.657, 4.484, 5.264], [-4.654, -0.874, 7.167], [-6.197, -3.599, 7.168], [-1.573, 4.478, 7.168], [-4.659, 4.485, 7.175], [-3.105, 1.795, 7.177], [-6.213, 1.794, 7.177], [-1.554, -0.895, 7.211], [-4.655, -2.668, 7.71], [-6.232, -0.006, 7.713], [-1.537, 2.679, 7.715], [-4.66, 2.692, 7.743], [-7.754, 2.684, 7.774], [-3.119, 5.375, 7.774], [-3.106, 0.016, 7.775], [-4.653, -2.606, 9.616], [-6.288, -0.037, 9.619], [-1.484, 2.645, 9.623], [-4.661, 2.693, 9.668], [-7.723, 2.664, 9.725], [-3.152, 5.359, 9.725], [-3.107, 0.053, 9.728], [-6.122, -3.592, 10.252], [-4.699, -0.816, 10.253], [-1.606, 4.412, 10.256], [-6.17, 1.728, 10.28], [-4.738, 4.481, 10.283], [-3.074, 1.868, 10.286], [-1.556, -0.893, 10.295], [-5.469, 0.492, 12.497], [-4.639, -3.559, 12.495], [-2.352, 3.126, 12.5], [-1.566, -0.878, 12.754], [-3.91, -1.314, 13.035], [-0.77, 1.373, 13.034], [-1.566, 5.381, 13.035], [-4.672, 2.71, 13.055], [-6.223, -1.774, 13.979], [-6.952, 2.27, 14.002], [-3.148, 0.954, 14.003], [-3.912, 4.906, 14.004], [-0.784, 1.363, 15.555], [-1.57, 5.394, 15.554], [-3.898, -1.317, 15.556], [-4.671, 2.711, 15.597], [-3.894, 4.953, 16.373], [-7.0, 2.265, 16.373], [-3.117, 0.921, 16.373], [-6.226, -1.769, 16.363], [-1.562, -0.878, 17.158], [-4.678, -3.559, 17.165], [-2.335, 3.157, 17.169], [-5.453, 0.47, 17.166], [-3.888, 4.943, 18.797], [-7.001, 2.269, 18.816], [-3.106, 0.93, 18.799], [-6.236, -1.763, 18.796], [-2.338, 3.166, 19.615], [-5.458, 0.498, 19.599], [-1.539, -0.868, 19.596], [-4.683, -3.58, 19.597], [-1.57, 5.394, 20.419], [-4.654, 2.719, 20.418], [-0.796, 1.384, 20.422], [-3.894, -1.319, 20.294], [-2.339, 3.173, 22.067], [-5.444, 0.504, 22.018], [-1.55, -0.88, 22.016], [-4.688, -3.562, 22.015]]}, "structure_relaxed_in_r2scan": {"lattice_angstrom": [[-1.553, 8.069, 0.0], [-6.212, -5.38, 0.0], [-0.774, 2.281, 37.803]], "species": ["Si", "Si", "Si", "Si", "Pt", "Pt", "Pt", "Pt", "Pt", "Pt", "Pt", "Pt", "Si", "Si", "Si", "Si", "N", "N", "N", "N", "N", "N", "N", "Al", "Al", "Al", "Al", "Al", "Al", "Al", "N", "N", "N", "N", "N", "N", "N", "Al", "Al", "Al", "Al", "Al", "Al", "Al", "N", "N", "N", "N", "N", "N", "N", "Al", "Al", "Al", "Al", "Al", "Al", "Al", "N", "N", "N", "N", "N", "N", "N", "Al", "Al", "Al", "Al", "Al", "Al", "Al", "N", "N", "N", "N", "N", "N", "N", "Al", "Al", "Al", "Al", "Al", "Al", "Al", "N", "N", "N", "N", "N", "N", "N", "Al", "Al", "Al", "Al", "Al", "Al", "Al", "N", "N", "N", "N", "N", "N", "N", "Al", "Al", "Al", "Al", "Al", "Al", "Al", "N", "N", "N", "N", "N", "N", "N", "Al", "Al", "Al", "Al", "Al", "Al", "Al", "N", "N", "N", "N", "N", "N", "N", "Al", "Al", "Al", "Al", "Al", "Al", "Al", "Pt", "Pt", "Pt", "Pt", "Si", "Si", "Si", "Si", "Pt", "Pt", "Pt", "Pt", "Pt", "Pt", "Pt", "Pt", "Si", "Si", "Si", "Si", "Pt", "Pt", "Pt", "Pt", "Pt", "Pt", "Pt", "Pt", "Si", "Si", "Si", "Si", "Pt", "Pt", "Pt", "Pt", "Pt", "Pt", "Pt", "Pt"], "cartesian_positions_angstrom": [[-4.678, 4.468, -15.227], [-1.546, 7.227, -14.907], [-3.85, 0.407, -14.905], [-0.845, 3.119, -14.917], [-6.224, -0.007, -14.293], [-2.217, -1.317, -14.145], [-3.156, 2.589, -14.143], [-5.521, -3.942, -14.148], [-4.67, 4.496, -12.907], [-3.942, 0.142, -12.479], [-1.024, 3.37, -12.472], [-7.462, 1.891, -12.483], [-4.9, 2.357, -12.022], [-4.849, -2.322, -12.02], [-2.697, 5.328, -12.021], [-6.198, 0.014, -11.852], [-1.545, 2.715, -10.255], [-3.126, -0.009, -10.236], [-7.747, 2.672, -10.237], [-4.688, 2.638, -10.263], [-4.692, -2.641, -10.261], [-3.045, 5.377, -10.261], [-6.209, 0.001, -10.086], [-3.063, 1.768, -9.732], [-6.255, -3.613, -9.727], [-1.551, -0.851, -9.727], [-4.659, 4.483, -9.757], [-1.543, 4.428, -9.578], [-4.612, -0.864, -9.577], [-6.262, 1.815, -9.576], [-3.101, 1.8, -7.792], [-6.21, -3.591, -7.79], [-1.558, -0.899, -7.788], [-4.659, 4.483, -7.836], [-1.558, 4.484, -7.712], [-4.658, -0.903, -7.711], [-6.206, 1.797, -7.71], [-4.66, -2.709, -7.178], [-3.121, 5.388, -7.178], [-4.641, 2.698, -7.179], [-1.55, 2.676, -7.173], [-0.013, 0.003, -7.175], [-3.095, 0.009, -7.177], [-6.211, -0.0, -7.135], [-4.656, -2.7, -5.278], [-6.212, -0.0, -5.25], [-3.103, 0.005, -5.274], [-4.651, 2.696, -5.278], [-0.005, 0.0, -5.273], [-1.55, 2.685, -5.272], [-3.115, 5.381, -5.277], [-6.212, -3.589, -4.678], [-1.558, 4.481, -4.682], [-4.654, -0.9, -4.683], [-6.21, 1.798, -4.683], [-1.555, -0.895, -4.679], [-3.104, 1.794, -4.678], [-4.659, 4.483, -4.674], [-6.212, -3.586, -2.781], [-1.553, 4.483, -2.781], [-4.659, -0.897, -2.781], [-6.212, 1.793, -2.781], [-1.553, -0.897, -2.781], [-3.106, 1.793, -2.781], [-4.659, 4.483, -2.781], [-4.659, -2.69, -2.193], [-6.212, 0.0, -2.193], [-3.106, 0.0, -2.193], [-4.659, 2.69, -2.193], [0.0, 0.0, -2.193], [-1.553, 2.69, -2.193], [-3.106, 5.38, -2.193], [-4.659, -2.69, -0.294], [-6.212, 0.0, -0.294], [-3.106, 0.0, -0.294], [-4.659, 2.69, -0.294], [0.0, 0.0, -0.294], [-1.553, 2.69, -0.294], [-3.106, 5.38, -0.294], [-6.212, -3.586, 0.294], [-1.553, 4.483, 0.294], [-4.659, -0.897, 0.294], [-6.212, 1.793, 0.294], [-1.553, -0.897, 0.294], [-3.106, 1.793, 0.294], [-4.659, 4.483, 0.294], [-6.212, -3.586, 2.193], [-1.553, 4.483, 2.193], [-4.659, -0.897, 2.193], [-6.212, 1.793, 2.193], [-1.553, -0.897, 2.193], [-3.106, 1.793, 2.193], [-4.659, 4.483, 2.193], [-4.659, -2.69, 2.781], [-6.212, 0.0, 2.781], [-3.106, 0.0, 2.781], [-4.659, 2.69, 2.781], [0.0, 0.0, 2.781], [-1.553, 2.69, 2.781], [-3.106, 5.38, 2.781], [-4.658, -2.687, 4.68], [-6.216, 0.0, 4.68], [-3.101, 0.001, 4.679], [-4.66, 2.69, 4.679], [-0.003, -0.006, 4.679], [-1.552, 2.687, 4.68], [-3.11, 5.385, 4.679], [-6.208, -3.594, 5.264], [-1.563, 4.483, 5.265], [-4.656, -0.888, 5.265], [-6.213, 1.795, 5.273], [-1.554, -0.896, 5.29], [-3.108, 1.792, 5.273], [-4.658, 4.483, 5.272], [-4.655, -0.872, 7.158], [-6.196, -3.603, 7.158], [-1.578, 4.476, 7.159], [-4.663, 4.483, 7.17], [-3.106, 1.796, 7.172], [-6.21, 1.79, 7.171], [-1.554, -0.896, 7.206], [-4.658, -2.665, 7.727], [-6.236, -0.011, 7.732], [-1.534, 2.675, 7.73], [-4.66, 2.691, 7.77], [-7.75, 2.68, 7.793], [-3.123, 5.372, 7.793], [-3.107, 0.018, 7.794], [-4.656, -2.594, 9.604], [-6.301, -0.046, 9.612], [-1.476, 2.635, 9.61], [-4.66, 2.693, 9.676], [-7.716, 2.658, 9.715], [-3.158, 5.36, 9.718], [-3.106, 0.056, 9.721], [-6.113, -3.599, 10.26], [-4.703, -0.807, 10.263], [-1.619, 4.4, 10.263], [-6.163, 1.711, 10.306], [-4.755, 4.488, 10.302], [-3.062, 1.876, 10.306], [-1.552, -0.892, 10.308], [-5.465, 0.5, 12.529], [-4.636, -3.562, 12.524], [-2.354, 3.134, 12.522], [-1.564, -0.878, 12.751], [-3.909, -1.312, 13.066], [-0.775, 1.365, 13.045], [-1.568, 5.384, 13.063], [-4.67, 2.71, 13.06], [-6.223, -1.776, 14.003], [-6.96, 2.266, 14.035], [-3.136, 0.953, 14.032], [-3.917, 4.923, 14.031], [-0.784, 1.372, 15.575], [-1.561, 5.405, 15.576], [-3.894, -1.313, 15.588], [-4.67, 2.714, 15.61], [-3.896, 4.948, 16.381], [-7.0, 2.267, 16.391], [-3.116, 0.92, 16.381], [-6.223, -1.769, 16.371], [-1.554, -0.869, 17.186], [-4.676, -3.558, 17.184], [-2.335, 3.164, 17.172], [-5.449, 0.481, 17.194], [-3.881, 4.95, 18.8], [-6.999, 2.271, 18.834], [-3.104, 0.947, 18.801], [-6.244, -1.77, 18.796], [-2.34, 3.168, 19.606], [-5.457, 0.49, 19.601], [-1.542, -0.863, 19.602], [-4.678, -3.577, 19.59], [-1.561, 5.388, 20.406], [-4.656, 2.727, 20.407], [-0.8, 1.379, 20.414], [-3.898, -1.32, 20.251], [-2.337, 3.178, 22.038], [-5.41, 0.501, 22.008], [-1.569, -0.887, 22.008], [-4.689, -3.541, 21.998]]}}, {"contact_face": "(110)", "contact_strains_percent": [4.2, -3.5], "area_angstrom2": 33.4, "formula": "Al36N36Pt20Si11", "electron_barrier_eV": 3.61, "hole_barrier_eV": 2.0, "interface_energy_J_per_m2": 2.09, "rough_electron_barrier_at_the_opposite_face_eV": 1.59, "k_mesh": [6, 4, 1], "largest_force_eV_per_angstrom": 0.024, "relaxation_settled": true, "thickest_mixed_layer_angstrom": 0.0, "contact_atoms": 31, "contact_atoms_over_3.6_angstrom_from_the_semiconductors": 22, "structure_from_the_learned_potential": {"lattice_angstrom": [[0.0, 5.38, 0.0], [-6.212, 0.0, 0.0], [-0.798, 2.365, 37.143]], "species": ["Si", "Si", "Pt", "Pt", "Pt", "Pt", "Si", "Si", "Si", "N", "N", "N", "N", "Al", "Al", "Al", "Al", "N", "N", "N", "N", "Al", "Al", "Al", "Al", "N", "N", "N", "N", "Al", "Al", "Al", "Al", "N", "N", "N", "N", "Al", "Al", "Al", "Al", "N", "N", "N", "N", "Al", "Al", "Al", "Al", "N", "N", "N", "N", "Al", "Al", "Al", "Al", "N", "N", "N", "N", "Al", "Al", "Al", "Al", "N", "N", "N", "N", "Al", "Al", "Al", "Al", "N", "N", "N", "N", "Al", "Al", "Al", "Al", "Pt", "Pt", "Pt", "Pt", "Si", "Si", "Pt", "Pt", "Pt", "Pt", "Si", "Si", "Pt", "Pt", "Pt", "Pt", "Si", "Si", "Pt", "Pt", "Pt", "Pt"], "cartesian_positions_angstrom": [[-4.586, 0.562, -15.329], [-1.66, 2.789, -14.732], [-1.58, 4.943, -13.718], [-5.828, 1.785, -13.629], [-4.553, 4.503, -13.371], [-2.037, 2.38, -12.417], [-3.035, 0.275, -12.064], [-0.011, 0.052, -12.119], [-4.342, 2.613, -12.045], [-0.004, 0.004, -10.358], [-3.099, -0.001, -10.299], [-4.659, 2.675, -10.282], [-1.56, 2.684, -10.158], [-1.556, 4.445, -9.674], [-4.655, 4.474, -9.684], [-6.241, 1.814, -9.674], [-3.076, 1.806, -9.618], [-4.662, 4.48, -7.817], [-1.549, 4.501, -7.796], [-6.198, 1.782, -7.796], [-3.12, 1.783, -7.757], [-1.55, 2.689, -7.181], [0.002, 0.002, -7.16], [-4.664, 2.686, -7.157], [-3.108, 5.375, -7.155], [-3.108, 5.374, -5.28], [-4.662, 2.693, -5.281], [0.003, -0.002, -5.284], [-1.551, 2.689, -5.294], [-4.66, 4.482, -4.662], [-0.002, 1.793, -4.668], [-1.552, 4.479, -4.668], [-3.105, 1.794, -4.672], [-4.659, 4.483, -2.781], [0.0, 1.793, -2.781], [-1.553, 4.483, -2.781], [-3.106, 1.793, -2.781], [-3.106, 5.38, -2.193], [-4.659, 2.69, -2.193], [0.0, 0.0, -2.193], [-1.553, 2.69, -2.193], [-3.106, 5.38, -0.294], [-4.659, 2.69, -0.294], [0.0, 0.0, -0.294], [-1.553, 2.69, -0.294], [-4.659, 4.483, 0.294], [0.0, 1.793, 0.294], [-1.553, 4.483, 0.294], [-3.106, 1.793, 0.294], [-4.659, 4.483, 2.193], [0.0, 1.793, 2.193], [-1.553, 4.483, 2.193], [-3.106, 1.793, 2.193], [-3.106, 5.38, 2.781], [-4.659, 2.69, 2.781], [0.0, 0.0, 2.781], [-1.553, 2.69, 2.781], [-3.104, 5.38, 4.685], [-4.66, 2.69, 4.686], [0.001, 0.001, 4.681], [-1.554, 2.691, 4.68], [-4.66, 4.485, 5.268], [-0.005, 1.793, 5.27], [-1.549, 4.483, 5.27], [-3.104, 1.795, 5.269], [-3.103, 1.796, 7.174], [-4.66, 4.487, 7.173], [-1.542, 4.484, 7.176], [-0.01, 1.794, 7.175], [-3.099, 5.376, 7.742], [-4.665, 2.687, 7.738], [-6.208, 0.008, 7.772], [-1.556, 2.698, 7.774], [-3.091, 5.37, 9.652], [-4.675, 2.679, 9.645], [-6.183, 0.018, 9.702], [-1.58, 2.708, 9.703], [-4.644, 4.454, 10.264], [-3.125, 1.771, 10.262], [-1.528, 4.509, 10.347], [-0.022, 1.822, 10.344], [-1.205, 0.88, 12.555], [-0.245, 3.567, 12.543], [-4.25, 1.919, 12.567], [-3.41, 4.611, 12.532], [-5.412, 5.457, 13.71], [-2.268, 2.762, 13.706], [-0.779, 4.148, 15.243], [-0.747, 1.454, 15.269], [-3.859, 1.399, 15.28], [-3.864, 4.087, 15.212], [-5.416, 2.794, 16.602], [-2.312, 5.464, 16.623], [-3.872, 1.427, 18.069], [-0.739, 4.147, 18.023], [-3.895, 4.125, 17.974], [-0.727, 1.448, 18.053], [-5.42, 5.534, 19.484], [-2.296, 2.765, 19.356], [-3.774, 4.168, 20.705], [-0.84, 1.459, 20.906], [-3.76, 1.449, 20.909], [-0.859, 4.187, 20.765]]}, "structure_relaxed_in_r2scan": {"lattice_angstrom": [[0.0, 5.38, 0.0], [-6.212, 0.0, 0.0], [-0.764, 2.341, 37.197]], "species": ["Si", "Si", "Pt", "Pt", "Pt", "Pt", "Si", "Si", "Si", "N", "N", "N", "N", "Al", "Al", "Al", "Al", "N", "N", "N", "N", "Al", "Al", "Al", "Al", "N", "N", "N", "N", "Al", "Al", "Al", "Al", "N", "N", "N", "N", "Al", "Al", "Al", "Al", "N", "N", "N", "N", "Al", "Al", "Al", "Al", "N", "N", "N", "N", "Al", "Al", "Al", "Al", "N", "N", "N", "N", "Al", "Al", "Al", "Al", "N", "N", "N", "N", "Al", "Al", "Al", "Al", "N", "N", "N", "N", "Al", "Al", "Al", "Al", "Pt", "Pt", "Pt", "Pt", "Si", "Si", "Pt", "Pt", "Pt", "Pt", "Si", "Si", "Pt", "Pt", "Pt", "Pt", "Si", "Si", "Pt", "Pt", "Pt", "Pt"], "cartesian_positions_angstrom": [[-4.628, 0.587, -15.303], [-1.804, 2.653, -14.655], [-1.536, 4.797, -13.701], [-5.906, 1.8, -13.624], [-4.576, 4.554, -13.321], [-2.09, 2.352, -12.331], [-2.968, 0.228, -12.061], [-0.049, 0.113, -12.084], [-4.384, 2.626, -12.057], [-0.006, 0.017, -10.313], [-3.091, -0.007, -10.273], [-4.666, 2.676, -10.264], [-1.557, 2.697, -10.098], [-1.553, 4.456, -9.656], [-4.654, 4.476, -9.698], [-6.238, 1.823, -9.662], [-3.08, 1.807, -9.636], [-4.661, 4.481, -7.803], [-1.548, 4.508, -7.763], [-6.195, 1.784, -7.766], [-3.124, 1.783, -7.748], [-1.551, 2.691, -7.198], [0.007, 0.005, -7.159], [-4.661, 2.69, -7.161], [-3.11, 5.38, -7.159], [-3.109, 5.378, -5.272], [-4.66, 2.697, -5.272], [0.005, 0.0, -5.272], [-1.552, 2.691, -5.29], [-4.658, 4.484, -4.666], [-0.002, 1.796, -4.676], [-1.552, 4.48, -4.677], [-3.104, 1.796, -4.679], [-4.659, 4.483, -2.781], [0.0, 1.793, -2.781], [-1.553, 4.483, -2.781], [-3.106, 1.793, -2.781], [-3.106, 5.38, -2.193], [-4.659, 2.69, -2.193], [0.0, 0.0, -2.193], [-1.553, 2.69, -2.193], [-3.106, 5.38, -0.294], [-4.659, 2.69, -0.294], [0.0, 0.0, -0.294], [-1.553, 2.69, -0.294], [-4.659, 4.483, 0.294], [0.0, 1.793, 0.294], [-1.553, 4.483, 0.294], [-3.106, 1.793, 0.294], [-4.659, 4.483, 2.193], [0.0, 1.793, 2.193], [-1.553, 4.483, 2.193], [-3.106, 1.793, 2.193], [-3.106, 5.38, 2.781], [-4.659, 2.69, 2.781], [0.0, 0.0, 2.781], [-1.553, 2.69, 2.781], [-3.103, 5.379, 4.676], [-4.66, 2.689, 4.676], [0.002, 0.002, 4.672], [-1.553, 2.691, 4.672], [-4.66, 4.484, 5.274], [-0.004, 1.792, 5.278], [-1.547, 4.482, 5.278], [-3.104, 1.794, 5.274], [-3.104, 1.793, 7.166], [-4.658, 4.483, 7.167], [-1.538, 4.482, 7.172], [-0.011, 1.792, 7.173], [-3.096, 5.374, 7.752], [-4.665, 2.684, 7.754], [-6.204, 0.005, 7.79], [-1.559, 2.696, 7.79], [-3.084, 5.371, 9.64], [-4.677, 2.68, 9.642], [-6.174, 0.016, 9.698], [-1.587, 2.708, 9.696], [-4.631, 4.452, 10.276], [-3.128, 1.764, 10.279], [-1.522, 4.509, 10.356], [-0.029, 1.822, 10.353], [-1.247, 0.869, 12.578], [-0.223, 3.55, 12.595], [-4.263, 1.947, 12.609], [-3.42, 4.639, 12.572], [-5.431, 5.479, 13.738], [-2.277, 2.771, 13.738], [-0.778, 4.142, 15.276], [-0.774, 1.448, 15.296], [-3.885, 1.42, 15.329], [-3.879, 4.107, 15.246], [-5.436, 2.805, 16.634], [-2.326, 5.453, 16.648], [-3.885, 1.439, 18.117], [-0.776, 4.136, 18.081], [-3.901, 4.132, 18.022], [-0.739, 1.436, 18.086], [-5.434, 5.536, 19.517], [-2.301, 2.727, 19.428], [-3.792, 4.148, 20.752], [-0.831, 1.46, 20.944], [-3.76, 1.42, 20.986], [-0.874, 4.194, 20.835]]}}, {"contact_face": "(112)", "contact_strains_percent": [1.5, -3.5], "area_angstrom2": 66.8, "formula": "Al72N72Pt41Si21", "electron_barrier_eV": 2.82, "hole_barrier_eV": 2.79, "interface_energy_J_per_m2": 2.0, "rough_electron_barrier_at_the_opposite_face_eV": 3.04, "k_mesh": [6, 2, 1], "largest_force_eV_per_angstrom": 0.026, "relaxation_settled": true, "thickest_mixed_layer_angstrom": 0.0, "contact_atoms": 62, "contact_atoms_over_3.6_angstrom_from_the_semiconductors": 45, "structure_from_the_learned_potential": {"lattice_angstrom": [[0.0, 5.38, 0.0], [-12.424, 0.0, 0.0], [-3.248, -0.049, 37.282]], "species": ["Pt", "Pt", "Pt", "Si", "Si", "Si", "Pt", "Pt", "Pt", "Pt", "Pt", "Pt", "Pt", "Pt", "Si", "Si", "Si", "N", "N", "N", "N", "N", "N", "N", "N", "Al", "Al", "Al", "Al", "Al", "Al", "Al", "Al", "N", "N", "N", "N", "N", "N", "N", "N", "Al", "Al", "Al", "Al", "Al", "Al", "Al", "Al", "N", "N", "N", "N", "N", "N", "N", "N", "Al", "Al", "Al", "Al", "Al", "Al", "Al", "Al", "N", "N", "N", "N", "N", "N", "N", "N", "Al", "Al", "Al", "Al", "Al", "Al", "Al", "Al", "N", "N", "N", "N", "N", "N", "N", "N", "Al", "Al", "Al", "Al", "Al", "Al", "Al", "Al", "N", "N", "N", "N", "N", "N", "N", "N", "Al", "Al", "Al", "Al", "Al", "Al", "Al", "Al", "N", "N", "N", "N", "N", "N", "N", "N", "Al", "Al", "Al", "Al", "Al", "Al", "Al", "Al", "N", "N", "N", "N", "N", "N", "N", "N", "Al", "Al", "Al", "Al", "Al", "Al", "Al", "Al", "N", "N", "N", "N", "N", "N", "N", "N", "Al", "Al", "Al", "Al", "Al", "Al", "Al", "Al", "Pt", "Pt", "Pt", "Pt", "Pt", "Pt", "Si", "Si", "Si", "Pt", "Pt", "Pt", "Si", "Pt", "Si", "Si", "Pt", "Pt", "Pt", "Pt", "Pt", "Pt", "Pt", "Pt", "Si", "Si", "Si", "Pt", "Pt", "Pt", "Pt", "Pt", "Pt", "Si", "Si", "Si", "Pt", "Pt", "Pt", "Pt", "Pt", "Pt", "Si", "Si", "Si"], "cartesian_positions_angstrom": [[-4.852, 4.414, -14.504], [-0.433, 1.897, -14.436], [-8.961, 1.761, -14.45], [-6.736, 2.93, -14.406], [-10.866, 3.303, -14.356], [-2.695, 3.172, -14.109], [-8.756, 4.467, -14.046], [-0.497, 4.588, -14.013], [-4.638, 1.685, -13.764], [-10.654, 2.084, -12.317], [-3.377, 4.833, -12.334], [-6.301, 5.129, -12.263], [-7.542, 2.493, -12.224], [-1.479, 2.633, -12.152], [-0.168, 0.628, -12.137], [-8.794, 0.424, -12.087], [-5.033, 3.086, -11.942], [-0.006, 0.043, -10.422], [-9.262, 0.011, -10.386], [-4.704, 2.706, -10.258], [-10.865, 2.655, -10.23], [-3.111, 5.363, -10.232], [-6.212, 5.373, -10.116], [-1.565, 2.687, -10.088], [-7.754, 2.674, -10.087], [-10.858, 4.476, -9.813], [-1.564, 4.496, -9.707], [-3.121, 1.771, -9.709], [-7.744, 4.461, -9.638], [-9.315, 1.805, -9.635], [0.005, 1.818, -9.632], [-6.231, 1.769, -9.602], [-4.643, 4.514, -9.6], [-10.869, 4.493, -7.879], [-1.532, 4.505, -7.795], [-3.127, 1.789, -7.789], [-12.415, 1.784, -7.761], [-9.326, 1.777, -7.756], [-7.784, 4.484, -7.745], [-6.2, 1.787, -7.721], [-4.653, 4.471, -7.727], [-1.562, 2.695, -7.207], [-10.871, 2.702, -7.192], [-12.41, 5.375, -7.181], [-9.333, 5.372, -7.167], [-7.768, 2.683, -7.162], [-3.094, 0.005, -7.17], [-6.216, 5.37, -7.146], [-4.652, 2.68, -7.138], [-9.33, -0.004, -5.275], [-10.872, 2.7, -5.291], [-6.214, 5.373, -5.258], [-7.769, 2.686, -5.268], [-3.098, 5.38, -5.274], [-4.654, 2.686, -5.254], [0.009, -0.003, -5.285], [-1.554, 2.691, -5.296], [-10.874, 4.482, -4.67], [-0.002, 1.796, -4.692], [-7.77, 4.48, -4.676], [-9.323, 1.793, -4.682], [-4.654, 4.483, -4.675], [-6.213, 1.79, -4.674], [-1.549, 4.48, -4.684], [-3.1, 1.792, -4.676], [-10.871, 4.483, -2.781], [0.0, 1.793, -2.781], [-7.765, 4.483, -2.781], [-9.318, 1.793, -2.781], [-4.659, 4.483, -2.781], [-6.212, 1.793, -2.781], [-1.553, 4.483, -2.781], [-3.106, 1.793, -2.781], [-9.318, 0.0, -2.193], [-10.871, 2.69, -2.193], [-6.212, 5.38, -2.193], [-7.765, 2.69, -2.193], [-3.106, 5.38, -2.193], [-4.659, 2.69, -2.193], [0.0, 0.0, -2.193], [-1.553, 2.69, -2.193], [-9.318, 0.0, -0.294], [-10.871, 2.69, -0.294], [-6.212, 5.38, -0.294], [-7.765, 2.69, -0.294], [-3.106, 5.38, -0.294], [-4.659, 2.69, -0.294], [0.0, 0.0, -0.294], [-1.553, 2.69, -0.294], [-10.871, 4.483, 0.294], [0.0, 1.793, 0.294], [-7.765, 4.483, 0.294], [-9.318, 1.793, 0.294], [-4.659, 4.483, 0.294], [-6.212, 1.793, 0.294], [-1.553, 4.483, 0.294], [-3.106, 1.793, 0.294], [-10.871, 4.483, 2.193], [0.0, 1.793, 2.193], [-7.765, 4.483, 2.193], [-9.318, 1.793, 2.193], [-4.659, 4.483, 2.193], [-6.212, 1.793, 2.193], [-1.553, 4.483, 2.193], [-3.106, 1.793, 2.193], [-9.318, 0.0, 2.781], [-10.871, 2.69, 2.781], [-6.212, 5.38, 2.781], [-7.765, 2.69, 2.781], [-3.106, 5.38, 2.781], [-4.659, 2.69, 2.781], [0.0, 0.0, 2.781], [-1.553, 2.69, 2.781], [-9.318, 0.0, 4.686], [-10.87, 2.691, 4.688], [-6.212, 5.383, 4.69], [-7.764, 2.689, 4.683], [-3.106, 5.38, 4.687], [-4.659, 2.689, 4.683], [-0.001, -0.002, 4.682], [-1.555, 2.691, 4.688], [-10.872, 4.486, 5.266], [-0.001, 1.789, 5.259], [-7.765, 4.48, 5.264], [-9.315, 1.794, 5.266], [-4.659, 4.48, 5.265], [-6.212, 1.8, 5.271], [-1.554, 4.485, 5.268], [-3.109, 1.794, 5.269], [-0.0, 1.784, 7.166], [-4.66, 4.478, 7.171], [-7.763, 4.478, 7.171], [-9.315, 1.795, 7.176], [-3.108, 1.796, 7.181], [-1.554, 4.487, 7.182], [-10.871, 4.49, 7.179], [-6.212, 1.809, 7.185], [-6.211, 0.009, 7.726], [-10.877, 2.69, 7.723], [-1.545, 2.688, 7.734], [-3.118, 5.379, 7.749], [-9.307, 5.38, 7.747], [-0.001, 5.378, 7.761], [-7.771, 2.692, 7.769], [-4.654, 2.693, 7.772], [-6.211, 0.026, 9.621], [-10.9, 2.69, 9.629], [-1.516, 2.684, 9.647], [-3.142, 5.372, 9.664], [-9.284, 5.372, 9.663], [-0.003, 5.365, 9.704], [-7.797, 2.688, 9.712], [-4.632, 2.689, 9.716], [-10.838, 4.469, 10.263], [-1.591, 4.467, 10.265], [-9.371, 1.79, 10.271], [-3.058, 1.791, 10.276], [-7.713, 4.481, 10.272], [-4.711, 4.48, 10.281], [-6.215, 1.814, 10.305], [-12.412, 1.78, 10.283], [-6.268, 4.348, 12.586], [-10.463, 1.689, 12.601], [-2.098, 1.678, 12.65], [-2.14, 4.392, 12.723], [-10.414, 4.404, 12.739], [-6.269, 1.631, 12.795], [-4.189, 0.382, 12.832], [-8.356, 0.379, 12.828], [-0.066, 0.268, 12.812], [-4.168, 4.379, 14.823], [-8.312, 4.371, 14.814], [-0.038, 1.655, 14.79], [-6.234, 3.081, 14.753], [-8.293, 1.698, 14.854], [-10.373, 2.977, 14.728], [-2.105, 3.006, 14.747], [-4.181, 1.704, 14.862], [-0.032, 4.324, 14.842], [-6.176, 1.694, 16.899], [-10.339, 1.661, 16.81], [-2.055, 1.666, 16.825], [-6.182, 4.372, 16.863], [-10.323, 4.354, 16.817], [-2.056, 4.36, 16.853], [-4.127, 0.338, 16.878], [-8.244, 0.333, 16.86], [0.024, 0.315, 16.833], [-4.068, 4.372, 18.909], [-8.155, 4.376, 18.897], [0.135, 4.346, 18.888], [-4.036, 1.681, 18.946], [-8.166, 1.693, 18.894], [0.104, 1.657, 18.838], [-1.967, 3.014, 18.854], [-6.104, 3.016, 18.985], [-10.237, 3.012, 18.847], [-1.822, 1.696, 20.861], [-6.023, 1.704, 21.109], [-10.194, 1.619, 20.855], [-1.922, 4.397, 20.856], [-5.972, 4.387, 21.013], [-10.172, 4.322, 20.901], [0.179, 0.241, 20.969], [-3.95, 0.34, 21.023], [-8.073, 0.421, 20.936]]}, "structure_relaxed_in_r2scan": {"lattice_angstrom": [[0.0, 5.38, 0.0], [-12.424, 0.0, 0.0], [-3.216, -0.114, 37.232]], "species": ["Pt", "Pt", "Pt", "Si", "Si", "Si", "Pt", "Pt", "Pt", "Pt", "Pt", "Pt", "Pt", "Pt", "Si", "Si", "Si", "N", "N", "N", "N", "N", "N", "N", "N", "Al", "Al", "Al", "Al", "Al", "Al", "Al", "Al", "N", "N", "N", "N", "N", "N", "N", "N", "Al", "Al", "Al", "Al", "Al", "Al", "Al", "Al", "N", "N", "N", "N", "N", "N", "N", "N", "Al", "Al", "Al", "Al", "Al", "Al", "Al", "Al", "N", "N", "N", "N", "N", "N", "N", "N", "Al", "Al", "Al", "Al", "Al", "Al", "Al", "Al", "N", "N", "N", "N", "N", "N", "N", "N", "Al", "Al", "Al", "Al", "Al", "Al", "Al", "Al", "N", "N", "N", "N", "N", "N", "N", "N", "Al", "Al", "Al", "Al", "Al", "Al", "Al", "Al", "N", "N", "N", "N", "N", "N", "N", "N", "Al", "Al", "Al", "Al", "Al", "Al", "Al", "Al", "N", "N", "N", "N", "N", "N", "N", "N", "Al", "Al", "Al", "Al", "Al", "Al", "Al", "Al", "N", "N", "N", "N", "N", "N", "N", "N", "Al", "Al", "Al", "Al", "Al", "Al", "Al", "Al", "Pt", "Pt", "Pt", "Pt", "Pt", "Pt", "Si", "Si", "Si", "Pt", "Pt", "Pt", "Si", "Pt", "Si", "Si", "Pt", "Pt", "Pt", "Pt", "Pt", "Pt", "Pt", "Pt", "Si", "Si", "Si", "Pt", "Pt", "Pt", "Pt", "Pt", "Pt", "Si", "Si", "Si", "Pt", "Pt", "Pt", "Pt", "Pt", "Pt", "Si", "Si", "Si"], "cartesian_positions_angstrom": [[-4.841, 4.454, -14.478], [-0.43, 1.9, -14.385], [-8.933, 1.774, -14.401], [-6.732, 2.97, -14.379], [-10.866, 3.295, -14.322], [-2.693, 3.222, -14.12], [-8.775, 4.474, -14.062], [-0.506, 4.587, -14.036], [-4.642, 1.723, -13.773], [-10.682, 2.06, -12.291], [-3.35, 4.864, -12.308], [-6.272, 5.126, -12.234], [-7.501, 2.497, -12.19], [-1.615, 2.534, -12.144], [-0.224, 0.612, -12.135], [-8.776, 0.437, -12.098], [-4.978, 3.114, -11.939], [-0.012, 0.042, -10.416], [-9.248, 0.017, -10.387], [-4.699, 2.719, -10.242], [-10.864, 2.653, -10.226], [-3.112, 5.365, -10.191], [-6.209, 5.381, -10.086], [-1.567, 2.692, -10.061], [-7.751, 2.684, -10.063], [-10.854, 4.48, -9.829], [-1.564, 4.497, -9.696], [-3.119, 1.776, -9.691], [-7.74, 4.469, -9.633], [-9.31, 1.809, -9.642], [0.002, 1.822, -9.638], [-6.227, 1.778, -9.597], [-4.646, 4.522, -9.583], [-10.868, 4.494, -7.876], [-1.53, 4.505, -7.775], [-3.132, 1.79, -7.765], [-12.414, 1.783, -7.754], [-9.325, 1.777, -7.75], [-7.786, 4.488, -7.73], [-6.197, 1.79, -7.705], [-4.654, 4.471, -7.704], [-1.562, 2.693, -7.21], [-10.87, 2.703, -7.201], [-12.407, 5.376, -7.182], [-9.336, 5.374, -7.168], [-7.768, 2.684, -7.168], [-3.092, 0.005, -7.165], [-6.217, 5.373, -7.146], [-4.653, 2.682, -7.128], [-9.331, -0.003, -5.271], [-10.872, 2.702, -5.291], [-6.216, 5.374, -5.251], [-7.77, 2.686, -5.265], [-3.097, 5.38, -5.264], [-4.655, 2.687, -5.241], [0.011, -0.003, -5.28], [-1.553, 2.691, -5.29], [-10.872, 4.482, -4.673], [0.0, 1.797, -4.696], [-7.771, 4.48, -4.681], [-9.324, 1.795, -4.687], [-4.655, 4.484, -4.677], [-6.215, 1.791, -4.677], [-1.547, 4.48, -4.687], [-3.098, 1.793, -4.678], [-10.871, 4.483, -2.781], [0.0, 1.793, -2.781], [-7.765, 4.483, -2.781], [-9.318, 1.793, -2.781], [-4.659, 4.483, -2.781], [-6.212, 1.793, -2.781], [-1.553, 4.483, -2.781], [-3.106, 1.793, -2.781], [-9.318, 0.0, -2.193], [-10.871, 2.69, -2.193], [-6.212, 5.38, -2.193], [-7.765, 2.69, -2.193], [-3.106, 5.38, -2.193], [-4.659, 2.69, -2.193], [0.0, 0.0, -2.193], [-1.553, 2.69, -2.193], [-9.318, 0.0, -0.294], [-10.871, 2.69, -0.294], [-6.212, 5.38, -0.294], [-7.765, 2.69, -0.294], [-3.106, 5.38, -0.294], [-4.659, 2.69, -0.294], [0.0, 0.0, -0.294], [-1.553, 2.69, -0.294], [-10.871, 4.483, 0.294], [0.0, 1.793, 0.294], [-7.765, 4.483, 0.294], [-9.318, 1.793, 0.294], [-4.659, 4.483, 0.294], [-6.212, 1.793, 0.294], [-1.553, 4.483, 0.294], [-3.106, 1.793, 0.294], [-10.871, 4.483, 2.193], [0.0, 1.793, 2.193], [-7.765, 4.483, 2.193], [-9.318, 1.793, 2.193], [-4.659, 4.483, 2.193], [-6.212, 1.793, 2.193], [-1.553, 4.483, 2.193], [-3.106, 1.793, 2.193], [-9.318, 0.0, 2.781], [-10.871, 2.69, 2.781], [-6.212, 5.38, 2.781], [-7.765, 2.69, 2.781], [-3.106, 5.38, 2.781], [-4.659, 2.69, 2.781], [0.0, 0.0, 2.781], [-1.553, 2.69, 2.781], [-9.317, 0.004, 4.68], [-10.871, 2.693, 4.685], [-6.212, 5.386, 4.688], [-7.764, 2.694, 4.678], [-3.106, 5.384, 4.684], [-4.658, 2.694, 4.68], [-0.002, 0.0, 4.678], [-1.555, 2.693, 4.684], [-10.871, 4.491, 5.267], [-0.002, 1.791, 5.262], [-7.765, 4.484, 5.27], [-9.313, 1.796, 5.266], [-4.658, 4.484, 5.271], [-6.211, 1.805, 5.274], [-1.555, 4.488, 5.272], [-3.109, 1.797, 5.273], [-0.003, 1.786, 7.159], [-4.66, 4.485, 7.171], [-7.765, 4.485, 7.169], [-9.313, 1.799, 7.166], [-3.108, 1.8, 7.177], [-1.557, 4.492, 7.177], [-10.87, 4.497, 7.17], [-6.212, 1.818, 7.178], [-6.212, 0.018, 7.736], [-10.876, 2.695, 7.721], [-1.546, 2.693, 7.745], [-3.118, 5.387, 7.768], [-9.308, 5.388, 7.762], [-0.003, 5.379, 7.771], [-7.773, 2.697, 7.78], [-4.653, 2.698, 7.786], [-6.213, 0.049, 9.612], [-10.897, 2.7, 9.602], [-1.516, 2.691, 9.641], [-3.14, 5.388, 9.672], [-9.289, 5.389, 9.667], [-0.005, 5.366, 9.697], [-7.8, 2.698, 9.706], [-4.632, 2.699, 9.712], [-10.839, 4.464, 10.266], [-1.593, 4.466, 10.278], [-9.38, 1.808, 10.289], [-3.054, 1.806, 10.304], [-7.711, 4.493, 10.263], [-4.719, 4.492, 10.272], [-6.216, 1.83, 10.316], [-12.403, 1.788, 10.249], [-6.298, 4.303, 12.589], [-10.473, 1.634, 12.614], [-2.164, 1.629, 12.688], [-2.157, 4.356, 12.734], [-10.456, 4.352, 12.73], [-6.3, 1.578, 12.783], [-4.227, 0.31, 12.817], [-8.391, 0.305, 12.806], [-0.096, 0.259, 12.791], [-4.193, 4.334, 14.817], [-8.328, 4.324, 14.787], [-0.067, 1.629, 14.774], [-6.26, 3.025, 14.737], [-8.329, 1.65, 14.814], [-10.402, 2.945, 14.721], [-2.13, 2.98, 14.753], [-4.194, 1.654, 14.842], [-0.055, 4.304, 14.83], [-6.186, 1.656, 16.854], [-10.351, 1.629, 16.785], [-2.061, 1.639, 16.819], [-6.19, 4.334, 16.836], [-10.327, 4.325, 16.792], [-2.057, 4.334, 16.842], [-4.139, 0.305, 16.88], [-8.255, 0.294, 16.837], [0.016, 0.29, 16.827], [-4.031, 4.338, 18.899], [-8.123, 4.342, 18.882], [0.152, 4.318, 18.868], [-4.008, 1.651, 18.933], [-8.146, 1.66, 18.856], [0.128, 1.632, 18.832], [-1.941, 2.987, 18.844], [-6.078, 2.975, 18.941], [-10.208, 2.982, 18.81], [-1.783, 1.669, 20.859], [-5.987, 1.674, 21.081], [-10.147, 1.599, 20.83], [-1.861, 4.369, 20.86], [-5.928, 4.354, 20.981], [-10.137, 4.297, 20.875], [0.225, 0.225, 20.939], [-3.905, 0.316, 20.99], [-8.035, 0.38, 20.892]]}}], "notes_on_the_results": {"notes": ["the search could add or remove atoms at the chemical potentials given, as if from a reservoir, and the interface energy includes what that gained; had the two crystals been their only source, with pure elements left over, the same cells would give 2.20 J/m², or less if those elements reacted in turn", "the learned potential has this contact's own cell up to 4% from r²SCAN's, so its choice of cells, and the strain energy that the interface energy rests on, are less sure"]}, "run_times": ["structure search with the learned potential PET-MAD, 3 runs (103 to 206 atoms): 542 to 1,152 s each on 16 vCPUs (AMD EPYC, Intel Xeon).", "r²SCAN relaxation in our DFT code, 3 runs (103 to 206 atoms): 141 to 597 s each on 16 vCPUs (AMD EPYC, Intel Xeon).", "r²SCAN single point in our DFT code (182 atoms): 637 s on 16 vCPUs (AMD EPYC).", "r²SCAN single point in our DFT code, 2 runs (103 to 206 atoms): 96 to 234 s each on 16 vCPUs (AMD EPYC)."]}